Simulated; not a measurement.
{"formula": "Ra2Mn(OH)6", "space_group": "P2_1/c", "property": "magnetic ground state among collinear orders", "method": {"name": "r²SCAN+U (U = 1.7 eV on Mn)", "program": "dft", "known_error": "On oxides and halides with a U in our tests, it told rightly whether a magnet has a net moment or is an antiferromagnet in 158 of 184, missed measured ordered moments by 0.3 μB on average, and gave an order to 10 of 11 that really have none."}, "notes": ["The moments are spins alone, and a site's is that within a sphere whose radius is about 0.4 of its atom's shortest bond.", "The values with spin–orbit coupling rest on a further run, with no atom moved and the spins started along c. All the others leave it out.", "Nearly all the compounds of Ra from which the hull is built are copies of like elements' compounds, so a missing competing phase is likelier than usual.", "In our tests on oxides of divalent Mn or Ni, the gap in r²SCAN with a U was mostly too narrow, by up to 1.8 eV."], "caution": "Some of these results are doubtful; see the notes after them.", "structure": {"cell": {"a": 6.156, "b": 6.434, "c": 10.659, "beta": 124.73}, "sites": [["Ra", "4e", 0.2645, 0.0533, 0.7468], ["Mn", "2a", 0, 0, 0], ["O", "4e", 0.1766, 0.0136, 0.2459], ["O", "4e", 0.2227, 0.7264, 0.0309], ["O", "4e", 0.3463, 0.2178, 0.0407], ["H", "4e", 0.2817, 0.1672, 0.4697], ["H", "4e", 0.32, 0.7158, 0.9852], ["H", "4e", 0.328, 0.5723, 0.8152]], "relaxed_in": "r²SCAN+U (U = 1.7 eV on Mn)", "starting_structure": "a guess, made by putting other elements into another crystal's structure, with its cell estimated from like compounds, by learned potentials and a fit to DFT's volumes"}, "values": {"magnetic_order": "antiferromagnetic", "kind_of_order_is_decided_in_this_method": true, "net_moment_μB_per_formula_unit": 0.0, "site_moments_μB": {"Mn": [4.23, -4.23]}, "with_spin_orbit": {"sizes_of_spin_moments_μB": {"Mn": 4.23}}, "without_it_on_the_same_k_points": {"sizes_of_spin_moments_μB": {"Mn": 4.23}}, "list_of_orders": [{"order": "the ground state's order (spins opposed in none of the Mn–Mn pairs at 6.16 Å, all at 6.23 Å and none at 6.43 Å)", "energy_meV_per_magnetic_atom": -1.5}, {"order": "spins opposed in all of the Mn–Mn pairs at 6.16 Å, half at 6.23 Å and all at 6.43 Å", "energy_meV_per_magnetic_atom": -1.3}, {"order": "spins opposed in all of the Mn–Mn pairs at 6.16 Å, all at 6.23 Å and none at 6.43 Å", "energy_meV_per_magnetic_atom": -1.1}, {"order": "spins opposed in all of the Mn–Mn pairs at 6.16 Å, none at 6.23 Å and none at 6.43 Å", "energy_meV_per_magnetic_atom": -1.1}, {"order": "parallel spins", "energy_meV_per_magnetic_atom": 0}]}, "ground_state": {"method": "r²SCAN+U", "program": "dft", "energy_above_hull_meV_per_atom": 0}, "notes_on_the_results": {"notes": ["By their coarse meshes of k-points, the list's energies can be several meV off.", "Spins are parallel out to 6.16 Å, and opposed in all of the Mn–Mn pairs at 6.23 Å and in all at 6.27 Å. The spins form alternating (001) layers, 4.4 Å apart. With its spins parallel, the net moment is 5.00 μB per formula unit, which counts the spin outside the spheres too.", "This is the lowest state found from eight collinear starts. The list's distances and energies, per Mn, are from rougher runs with fewer k-points, on the structure relaxed from parallel spins. With the full k-points, and relaxed only where that promised a gain, this state lies 1.5 meV per Mn below parallel spins. Relaxing this order promised next to no gain, so its structure is the one to which the parallel start relaxed. The list leaves out further states, from −1.1 up."]}}